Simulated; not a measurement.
{"formula": "Na3In(PO4)2", "space_group": "C2/m", "property": "phonon spectrum", "method": {"name": "harmonic phonons by finite displacements in r²SCAN", "program": "Our DFT code for the forces and phonopy 4.13 for the interpolation, with our own scripts for the force constants and sums", "known_error": "In our tests of r²SCAN, 11 of 136 crystals with a measured structure had an imaginary mode, and in 7 crystals whose lowest mode was at 20i to 73i cm⁻¹, VASP's lay within 9 cm⁻¹ of it."}, "notes": ["The force constants are from frozen waves at 6 distinct wavevectors, on a superlattice that is at least 10 Å across.", "The LO–TO splitting is from Born charges and ε∞ found by perturbation theory in our DFT code with r²SCAN.", "The optical frequencies at Γ are without the shift of the longitudinal modes.", "The zone's boundary is listed only where a wave doubles the cell.", "The dispersion's lines are in the reciprocal axes of the conventional cell, and run from Γ up to the wave that doubles the primitive cell. A point with * is interpolated, which is least sure for the lowest branches, and can make a real mode imaginary. At ζ = 0 the longitudinal modes have their shift for that direction.", "A negative frequency is an imaginary one.", "Wavevectors q are in the reciprocal axes of the conventional cell.", "The remaining notes are on the crystal's structure and ground state.", "The gap in r²SCAN is typically 20 to 30% too narrow, by our tests."], "caution": "Some of these results are doubtful; see the notes after them.", "values": {"has_imaginary_modes": true, "most_imaginary_frequency_cm-1": -25, "most_imaginary_at": "q = (0, 0, 1/2)", "highest_frequency_cm-1": 1196, "optical_frequencies_at_gamma_cm-1": [54, 85, 115, 133, 134, 149, 156, 164, 176, 181, 203, 211, 213, 226, 239, 256, 263, 268, 280, 314, 323, 429, 434, 443, 444, 540, 550, 564, 574, 606, 614, 920, 936, 944, 945, 1010, 1031, 1121, 1170], "highest_longitudinal_frequency_at_gamma_cm-1": 1196, "frequencies_at_zone_boundary_cm-1": {"q = (0, 0, 1/2)": [-25, 52, 64, 103, 109, 116, 118, 147, 158, 162, 170, 178, 182, 194, 203, 222, 223, 252, 254, 264, 265, 277, 328, 332, 432, 437, 437, 443, 544, 547, 568, 574, 613, 631, 922, 939, 942, 944, 1009, 1042, 1179, 1182], "q = (1/2, 1/2, 0)": [67, 89, 90, 100, 115, 127, 129, 142, 150, 176, 181, 184, 197, 209, 210, 232, 239, 247, 262, 269, 271, 288, 291, 318, 429, 432, 439, 455, 551, 555, 559, 585, 602, 617, 927, 935, 967, 979, 1026, 1094, 1142, 1144], "q = (1, 0, 1/2)": [69, 74, 110, 114, 118, 124, 124, 127, 156, 175, 175, 182, 196, 196, 210, 211, 224, 226, 261, 261, 266, 277, 286, 317, 418, 443, 447, 459, 545, 550, 561, 586, 602, 624, 928, 947, 949, 950, 1048, 1088, 1138, 1168], "q = (1, 0, 0)": [70, 76, 81, 108, 109, 111, 133, 135, 136, 142, 168, 182, 184, 194, 208, 231, 236, 240, 254, 274, 279, 282, 286, 316, 411, 437, 456, 466, 534, 558, 562, 587, 612, 614, 926, 945, 950, 954, 1045, 1088, 1146, 1165], "q = (1/2, 1/2, 1/2)": [89, 93, 98, 122, 135, 138, 139, 151, 157, 164, 178, 190, 198, 208, 216, 222, 236, 236, 247, 252, 272, 282, 294, 318, 430, 432, 448, 452, 547, 554, 562, 580, 607, 616, 928, 933, 975, 976, 1023, 1077, 1144, 1155]}, "dispersion_cm-1": {"(ζ, 0, 0)": {"ζ = 0": [0, 0, 0, 54, 85, 115, 134, 135, 149, 156, 164, 176, 183, 203, 211, 216, 239, 243, 257, 263, 268, 309, 323, 340, 429, 434, 444, 445, 540, 550, 574, 586, 610, 614, 920, 944, 945, 947, 1010, 1087, 1159, 1170], "ζ = 1/2*": [38, 67, 69, 89, 102, 118, 119, 138, 144, 148, 168, 175, 183, 187, 208, 220, 227, 252, 267, 269, 278, 287, 306, 325, 418, 440, 445, 459, 535, 557, 564, 588, 608, 619, 921, 947, 949, 951, 1025, 1089, 1153, 1167], "ζ = 1": [70, 76, 81, 108, 109, 111, 133, 135, 136, 142, 168, 182, 184, 194, 208, 231, 236, 240, 254, 274, 279, 282, 286, 316, 411, 437, 456, 466, 534, 558, 562, 587, 612, 614, 926, 945, 950, 954, 1045, 1088, 1146, 1165]}, "(0, ζ, 0)": {"ζ = 0": [0, 0, 0, 85, 88, 115, 133, 135, 155, 156, 176, 181, 200, 203, 211, 213, 226, 256, 263, 268, 280, 302, 314, 323, 429, 443, 443, 444, 548, 550, 564, 574, 606, 614, 920, 936, 945, 1010, 1031, 1069, 1121, 1170], "ζ = 1/2*": [80, 86, 87, 95, 119, 120, 123, 142, 157, 171, 179, 190, 200, 212, 220, 231, 242, 258, 260, 267, 267, 285, 297, 301, 426, 437, 439, 456, 546, 549, 561, 585, 607, 614, 932, 933, 967, 992, 1026, 1083, 1139, 1145], "ζ = 1": [70, 76, 81, 108, 109, 111, 133, 135, 136, 142, 168, 182, 184, 194, 208, 231, 236, 240, 254, 274, 279, 282, 286, 316, 411, 437, 456, 466, 534, 558, 562, 587, 612, 614, 926, 945, 950, 954, 1045, 1088, 1146, 1165]}, "(0, 0, ζ)": {"ζ = 0": [0, 0, 0, 54, 85, 115, 134, 136, 149, 156, 164, 176, 184, 203, 211, 222, 228, 239, 263, 268, 276, 295, 323, 334, 429, 434, 444, 445, 540, 550, 566, 574, 614, 629, 920, 938, 944, 945, 1010, 1042, 1170, 1189], "ζ = 1/4*": [26, 35, 41, 68, 99, 129, 130, 144, 144, 161, 162, 170, 191, 192, 205, 223, 228, 251, 254, 268, 271, 285, 326, 333, 432, 433, 443, 444, 542, 549, 567, 574, 613, 630, 921, 938, 943, 944, 1010, 1042, 1173, 1187], "ζ = 1/2": [-25, 52, 64, 103, 109, 116, 118, 147, 158, 162, 170, 178, 182, 194, 203, 222, 223, 252, 254, 264, 265, 277, 328, 332, 432, 437, 437, 443, 544, 547, 568, 574, 613, 631, 922, 939, 942, 944, 1009, 1042, 1179, 1182]}}, "density_of_states": {"bin_width_cm-1": 100, "percent_of_modes": [7, 25, 22, 3, 10, 10, 5, 0, 0, 9, 5, 5], "percent_imaginary": "<0.1"}, "mean_frequency_cm-1": null, "zero_point_energy_meV_per_atom": null, "vibrational_entropy_J_per_K_mol_atoms": null, "isochoric_heat_capacity_J_per_K_mol_atoms": null}, "structure": {"cell": {"a": 8.635, "b": 5.466, "c": 7.023, "beta": 90.14}, "sites": [["Na", "2a", 0, 0, 0], ["Na", "4i", 0.3104, 0, 0.7854], ["In", "2c", 0, 0, 0.5], ["P", "4i", 0.3469, 0, 0.2775], ["O", "4i", 0.2454, 0, 0.4571], ["O", "4i", 0.2493, 0, 0.099], ["O", "8j", 0.0452, 0.2701, 0.7213]], "relaxed_in": "r²SCAN", "starting_structure": "a calculated one from the Materials Project"}, "ground_state": {"method": "r²SCAN", "program": "our DFT code", "energy_above_hull_meV_per_atom": 0, "magnetic_order": "none"}, "notes_on_the_results": {"notes": ["There are imaginary modes at 1 of the 6 wavevectors that were calculated. The lowest calculated mode is 25i cm⁻¹ at q = (0, 0, 1/2). It has 66% of its kinetic energy on O and 34% on Na. O moves furthest. So the crystal would probably distort at 0 K, unless zero-point motion prevents it. Heat can make such a structure stable, which harmonic phonons can't show.", "The sums over the modes don't count as values, since they need every mode to be real. With every imaginary mode taken as a real one of the same size, the sums over the zone give a mean frequency of 427 cm⁻¹, a zero-point energy of 79.5 meV per atom, and at 298 K an entropy of 19.5 and a heat capacity of 17.6 J/(K·mol of atoms). The lowest gap in the spectrum runs from 342 to 411 cm⁻¹."]}, "run_times": {"this_property": ["Our DFT code, r²SCAN single point, 69 runs: from 10 s (14 atoms, 64 k-points) to 31 s (28 atoms, 32 k-points) on 4 vCPUs (AMD EPYC), summing to 24 min.", "Our DFT code, r²SCAN single point, 49 runs (28 atoms, 32 k-points): 7 to 24 s each on 16 vCPUs, summing to 7.7 min.", "Our DFT code, r²SCAN DFPT permittivity and Born charges with their ground state (14 atoms, 64 k-points, further k-points of its own for the field's response): 13 s on 16 vCPUs (AMD EPYC).", "phonopy, phonon spectrum and thermal properties from given force constants (14 atoms): 5 s on 4 vCPUs (AMD EPYC).", "phonopy, phonon density of states from given force constants (14 atoms): 3 s on 4 vCPUs (AMD EPYC).", "phonopy, phonon dispersion from given force constants (14 atoms): 2 s on 4 vCPUs (AMD EPYC).", "Together these used 3.7 vCPU-hours."]}}